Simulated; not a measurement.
{"formula": "KYMgBr6", "space_group": "P-31c", "property": "Bader charges", "method": {"name": "r²SCAN+rVV10, with Bader's analysis of the density", "program": "our DFT code", "known_error": "In our tests on over 100 crystals, our DFT code's and VASP's mean charges of an element differed by 0.01 e in the median, and by about 0.3 e at most, in perchlorates, where our DFT code's match a calculation with all the electrons."}, "notes": ["A Bader charge is not an oxidation state: in a salt it's usually smaller, and in an alloy it also counts how the atoms share the space.", "Our own script averages the atoms' charges, and gives any maximum of the density on a bond between two like atoms of a non-metal or metalloid to those atoms.", "The remaining notes are on the crystal's structure and ground state.", "The gap of a halide in r²SCAN+rVV10 is typically 25 to 35% too narrow, by our tests."], "structure": {"cell": {"a": 7.066, "c": 13.837}, "sites": [["K", "2b", 0, 0, 0], ["Y", "2c", "1/3", "2/3", 0.25], ["Mg", "2d", "2/3", "1/3", 0.25], ["Br", "12i", 0.0123, 0.3757, 0.6363]], "relaxed_in": "r²SCAN+rVV10", "starting_structure": "a calculated one from the Alexandria database"}, "values": {"mean_charges_e": {"K": 0.86, "Y": 2.1, "Mg": 1.72, "Br": -0.78}, "mean_basin_volumes_Å3": {"K": 22.0, "Y": 14.7, "Mg": 6.0, "Br": 41.9}}, "ground_state": {"method": "r²SCAN+rVV10", "program": "our DFT code", "energy_above_hull_meV_per_atom": 21, "magnetic_order": "none"}, "run_times": {"this_property": ["Our DFT code, r²SCAN+rVV10 single point with Bader charges (18 atoms, 75 k-points): 20 s on 16 vCPUs (Intel Xeon)."]}}